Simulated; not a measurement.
{"formula": "Ca2Ir4GeP3", "space_group": "P-4m2", "property": "Bader charges", "method": {"name": "r²SCAN, with Bader's analysis of the density", "program": "our DFT code", "known_error": "In our tests on over 100 crystals, our DFT code's and VASP's mean charges of an element differed by 0.01 e in the median, and by about 0.3 e at most, in perchlorates, where our DFT code's match a calculation with all the electrons."}, "notes": ["Sites are numbered by element in the order of the structure's list, and are given only where an element's atoms differ by 0.05 e or more.", "A Bader charge is not an oxidation state: in a salt it's usually smaller, and in an alloy it also counts how the atoms share the space.", "Our own script averages the atoms' charges, and gives any maximum of the density on a bond between two like atoms of a non-metal or metalloid to those atoms.", "Electrons between the atoms, as in an electride, count as an atom's unless the density has a maximum there.", "The values leave out spin–orbit coupling."], "structure": {"cell": {"a": 4.092, "c": 9.815}, "sites": [["Ca", "2g", 0, 0.5, 0.2532], ["Ir", "1a", 0, 0, 0], ["Ir", "1b", 0.5, 0.5, 0], ["Ir", "2g", 0, 0.5, 0.6306], ["Ge", "1c", 0.5, 0.5, 0.5], ["P", "1d", 0, 0, 0.5], ["P", "2g", 0, 0.5, 0.8656]], "relaxed_in": "r²SCAN", "starting_structure": "a calculated one from the Alexandria database"}, "values": {"mean_charges_e": {"Ca": 1.41, "Ir": -0.7, "Ge": 0.51, "P": -0.18}, "charges_of_unlike_sites_e": {"Ir1": -0.43, "Ir2": -0.44, "Ir3": -0.97}, "mean_basin_volumes_Å3": {"Ca": 12.2, "Ir": 20.3, "Ge": 13.4, "P": 15.1}}, "ground_state": {"method": "r²SCAN", "program": "our DFT code", "energy_above_hull_meV_per_atom": 105, "magnetic_order": "none"}, "run_times": {"this_property": ["Our DFT code, r²SCAN single point with Bader charges (10 atoms, 576 k-points): 45 s on 4 vCPUs (Intel Xeon)."]}}